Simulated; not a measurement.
{"property": "hyperfine couplings of a paramagnetic defect, as ESR and ENDOR would see them", "host": "bixbyite In₂O₃", "formula": "In2O3", "defect": "Si on a site of In next to an interstitial O", "symbol": "Si_In–O_i", "charge": 2, "spin_S": "1/2", "lies_on": "site 2 of In's 2 kinds (6 O at a mean 2.19 Å in the crystal)", "method": "Every coupling is calculated by DFT, and not measured, in the plane-wave PAW program VASP 6.6.1 (a patched build), with the tensors as in Szász, Hornos, Marsman and Gali (Phys. Rev. B 88, 075202). Each is under its method's name: the screened hybrid HSE06; DD-PBE0, an unscreened hybrid with a share of 1/ε∞ = 0.232 of exact exchange (with ε∞ from r²SCAN in our DFT code); the meta-GGA r²SCAN; or the GGA PBEsol. With less exact exchange a trapped carrier tends to spread further. The cell has 160 sites, on r²SCAN's lattice from our DFT code, with the Γ point alone, a cutoff of 400 eV and the PAW files In_d, O and Si_GW. The starting structure and the spin came from an earlier search over sites, shapes and spins, in r²SCAN and HSE06 in our DFT code. HSE06 relaxed it at that spin, aiming at forces under 0.05 eV/Å. Each method was then made self-consistent at that one structure and spin, from HSE06's orbitals. The contact term includes VASP's perturbative term for the core's polarisation at O, which VASP finds with a GGA's potential in every method. It leaves out the frozen core's polarisation at In and Si. The calculation is scalar-relativistic, with no spin–orbit coupling, and so has no g shift and no orbital term. It has no vibrations either. Nuclear spins, moments and abundances are from EasySpin's table, after Stone (IAEA INDC(NDS)-0658 and 0650).", "lab_check": "For nuclei other than transition-metal guests' own, the method passed its check against 73 measured couplings of 45 centres: HSE06's median error in a coupling's size was 7%, with 65 within 30%. DD-PBE0's was 7%, r²SCAN's 10% and PBEsol's 19%. HSE06's median error in 16 measured quadrupole couplings' sizes was 8%, and 58 of 71 centres had the point group of their source's model. Signs weren't checked, and many of the measured values were read from abstracts or from others' tables. Another 8 measured centres have no finished calculation.", "known_error": "In tests in HSE06 on a few centres, the largest coupling of the atom with the most spin changed by up to 7% in a cell twice as large (5 centres, in SiC, AlN, Si₃N₄ and HfO₂), by up to 3% with a higher cutoff and finer grids (9 centres), and by under 1% when relaxed further (10). In the first two of those tests, weaker couplings changed by up to 11% and 6%. All of those were at the Γ point. For five more centres in smaller cells of InGaZnO₄, In₂O₃ and ZnO, three of them at a mean-value point, the higher cutoff and finer grids changed none by over 4%. In narrower gaps the spin reaches further, and the errors are larger: for Se⁺ in Si, in PBEsol, 512 sites on a mesh changed the nearest Si's coupling by about 20%, and a weaker one by over a factor of two. Each PAW file was tested on a few small radicals or free ions, against all-electron X2C in PySCF in the same functional, with the coupling's operator by our own code. Each isotope below has VASP's error in a for the worst test with s-like spin, and for the worst with pure p or d spin, whose a comes from polarisation alone, where there was such a test. Those errors are percentages of the all-electron HSE06 value, and a positive one lies on the side away from zero. With p or d spin, much of r²SCAN's and PBEsol's difference from HSE06 in a is this error in the core's treatment, so b and the atoms' spins compare the functionals more fairly. The field gradients weren't tested in that way. Quadrupole couplings of B, Zn, Ga, Ge and In may be somewhat off. Searching 61 defects again, with three times the random moves, found a lower state at 7 of their 183 stable charges (4%).", "definitions": "Couplings are for H = S·A·I, with the state's whole spin S, and include the sign of the isotope's magnetic moment. The isotropic part a is the contact term. The axial part b is half of the dipolar principal value of largest size, so an axial tensor has a + 2b along its axis and a − b across it. At g = 2, 28.0 MHz splits a line by 1 mT. Vzz is the electric field gradient's principal value of largest size, and η is |Vxx − Vyy|/|Vzz|. In the methods other than HSE06, b and Vzz are from the principal values whose axes lie nearest to HSE06's. An atom's spin is the net spin, in electrons, of all the space that is nearer to it than to any other atom, so a vacancy's is shared among its neighbours. The parts by angular momentum are those within its PAW sphere, which misses much of a diffuse orbital and can take in some of a neighbour's. Places are in Å from the defect's middle. They and the axes are in the Cartesian frame of the primitive cell below. A small v is a vacancy.", "structure_in_HSE06": {"in_words": "One O lies between the sites, with 1 O at 1.32 Å and 1 Si at 1.87 Å. One Si lies 0.34 Å from a 6-fold site of In, with 6 O at 1.73 to 1.92 Å. Those two atoms are 1.87 Å apart.", "atoms_as_element_x_y_z_spin": ["O -0.67 0.14 -0.63 0.52", "Si 0.67 -0.14 0.63 -0.01", "O -1.44 -0.87 -0.99 0.34", "O 1.89 -0.77 1.68 0.00", "O 1.57 1.10 -0.25 0.02", "O -0.27 1.08 1.49 0.07", "O 1.32 -1.34 -0.72 0.01", "O -0.54 -1.36 1.49 0.00", "In -2.25 0.27 -2.70 0.00", "O -3.10 1.31 -1.02 0.00"]}, "spin_on_all_atoms_by_element": {"HSE06": {"In": 0.0, "O": 1.01, "Si": -0.01}, "DD-PBE0": {"In": 0.0, "O": 1.01, "Si": -0.01}, "r²SCAN": {"In": 0.0, "O": 1.01, "Si": -0.01}, "PBEsol": {"In": 0.0, "O": 1.0, "Si": -0.01}}, "isotopes": {"¹⁷O": {"I": "5/2", "γ/2π_MHz/T": -5.774, "Q_barn": -0.0256, "natural_abundance_percent": 0.038, "tests_on_radicals": {"with s-like spin": {"all_electron_a_in_HSE06_MHz": -275, "VASP's_error_percent": {"HSE06": 3, "r²SCAN": 15, "PBEsol": 6}}, "with pure p spin": {"all_electron_a_in_HSE06_MHz": -58.8, "VASP's_error_percent": {"HSE06": 5, "r²SCAN": 69, "PBEsol": 19}}, "VASP's_error_in_b_in_HSE06_percent": 2}}, "²⁹Si": {"I": "1/2", "γ/2π_MHz/T": -8.465, "natural_abundance_percent": 4.6832, "tests_on_radicals": {"with s-like spin": {"all_electron_a_in_HSE06_MHz": -416, "VASP's_error_percent": {"HSE06": 1, "r²SCAN": -5, "PBEsol": 2}}, "with pure p spin": {"all_electron_a_in_HSE06_MHz": -145, "VASP's_error_percent": {"HSE06": 3, "r²SCAN": -15, "PBEsol": 8}}, "VASP's_error_in_b_in_HSE06_percent": -1}}, "¹¹⁵In": {"I": "9/2", "γ/2π_MHz/T": 9.386, "Q_barn": 0.77, "natural_abundance_percent": 95.71, "tests_on_radicals": {"with s-like spin": {"all_electron_a_in_HSE06_MHz": 3007, "VASP's_error_percent": {"HSE06": -3, "r²SCAN": 0, "PBEsol": 1}}, "with pure p spin": {"all_electron_a_in_HSE06_MHz": -489, "VASP's_error_percent": {"HSE06": -3, "r²SCAN": 2, "PBEsol": -2}}, "VASP's_error_in_b_in_HSE06_percent": 0}}}, "about_the_shells": "No symmetry was imposed on the runs. The approximate point group has those of the crystal's operations that keep the nearby atoms within 0.07 Å (0.2 Å in a flexible network, if its bonds match), and the main spins and their couplings within 15%, in HSE06 or on a mesh if one was run. Spins and tensors are averaged over it, since the supercell and its k-point often have less symmetry than the defect. Where they split like nuclei by more than that, the group found is too low. A shell is the nuclei of one element that lie about as far from the defect's middle and whose principal values match within about 5% of the largest, by symmetry or by chance. Its values are their mean, and its place, neighbours and axis are those of one of them. Only the defect's own atoms, those with the most spin and the most strongly coupled are given, and none that lies nearly as close to the defect's image in the next cell. The values are for one frozen structure, whose spin can be gathered on fewer atoms than ESR finds. A real centre that hops or tunnels between like distortions shows their average, and one on another of the host's sites may differ.", "approximate_point_group": "C1", "shells": [{"nucleus": "¹⁷O", "count": 1, "role": "the defect's own and the one with the most spin in HSE06", "place_Å": "-0.67 0.14 -0.63", "neighbours": "1 O at 1.32 Å and 1 Si at 1.87 Å", "spin_on_each_atom": {"HSE06": 0.52, "DD-PBE0": 0.516, "r²SCAN": 0.464, "PBEsol": 0.42}, "spin_in_its_sphere_in_HSE06": {"s": 0.009, "p": 0.45}, "isotropic_a_MHz": {"HSE06": -48.8, "DD-PBE0": -46.3, "r²SCAN": -66.1, "PBEsol": -21.4}, "core's_part_of_a_in_HSE06_MHz": 79.0, "axial_b_MHz": {"HSE06": -94.4, "DD-PBE0": -93.6, "r²SCAN": -84.7, "PBEsol": -74.2}, "principal_values_in_HSE06_MHz": [-238, 47.1, 44.0], "axis_of_b_in_HSE06": "-0.64 0.26 0.72", "quadrupole_coupling_eQVzz/h_MHz": {"HSE06": -13.6, "DD-PBE0": -13.6, "r²SCAN": -14.1, "PBEsol": -13.9}, "η_in_HSE06": 0.95}, {"nucleus": "²⁹Si", "count": 1, "role": "the defect's own", "place_Å": "0.67 -0.14 0.63", "from_the_nearest_atom_with_the_most_spin_Å": 1.87, "neighbours": "6 O at 1.73 to 1.92 Å", "spin_on_each_atom": {"HSE06": -0.007, "DD-PBE0": -0.007, "r²SCAN": -0.008, "PBEsol": -0.006}, "spin_in_its_sphere_in_HSE06": {"s": -0.002, "p": -0.004, "d": -0.003}, "isotropic_a_MHz": {"HSE06": 13.2, "DD-PBE0": 13.1, "r²SCAN": 15.8, "PBEsol": 13.9}, "axial_b_MHz": {"HSE06": -0.39, "DD-PBE0": -0.4, "r²SCAN": -0.21, "PBEsol": -0.29}, "principal_values_in_HSE06_MHz": [13.6, 13.5, 12.4], "axis_of_b_in_HSE06": "0.77 -0.28 0.57"}, {"nucleus": "¹⁷O", "count": 1, "place_Å": "-1.44 -0.87 -0.99", "from_the_nearest_atom_with_the_most_spin_Å": 1.32, "neighbours": "1 O at 1.32 Å and 3 In at 2.21 to 2.49 Å", "spin_on_each_atom": {"HSE06": 0.339, "DD-PBE0": 0.339, "r²SCAN": 0.314, "PBEsol": 0.296}, "spin_in_its_sphere_in_HSE06": {"s": 0.006, "p": 0.281}, "isotropic_a_MHz": {"HSE06": -32.6, "DD-PBE0": -30.9, "r²SCAN": -44.4, "PBEsol": -14.1}, "core's_part_of_a_in_HSE06_MHz": 50.1, "axial_b_MHz": {"HSE06": -62.0, "DD-PBE0": -61.8, "r²SCAN": -56.9, "PBEsol": -51.2}, "principal_values_in_HSE06_MHz": [-157, 31.5, 27.3], "axis_of_b_in_HSE06": "-0.64 0.25 0.73", "quadrupole_coupling_eQVzz/h_MHz": {"HSE06": -14.7, "DD-PBE0": -14.6, "r²SCAN": -14.7, "PBEsol": -13.9}, "η_in_HSE06": 0.7}, {"nucleus": "¹⁷O", "count": 1, "place_Å": "-0.27 1.08 1.49", "from_the_nearest_atom_with_the_most_spin_Å": 2.36, "neighbours": "1 Si at 1.77 Å and 2 In at 2.21 to 2.25 Å", "spin_on_each_atom": {"HSE06": 0.074, "DD-PBE0": 0.076, "r²SCAN": 0.103, "PBEsol": 0.112}, "spin_in_its_sphere_in_HSE06": {"s": 0.002, "p": 0.067}, "isotropic_a_MHz": {"HSE06": -13.5, "DD-PBE0": -13.0, "r²SCAN": -18.5, "PBEsol": -10.6}, "core's_part_of_a_in_HSE06_MHz": 11.0, "axial_b_MHz": {"HSE06": -13.0, "DD-PBE0": -13.2, "r²SCAN": -17.2, "PBEsol": -17.8}, "principal_values_in_HSE06_MHz": [-39.4, -0.56, -0.46], "axis_of_b_in_HSE06": "0.44 0.09 0.89", "quadrupole_coupling_eQVzz/h_MHz": {"HSE06": -3.26, "DD-PBE0": -3.23, "r²SCAN": -2.88, "PBEsol": -2.72}, "η_in_HSE06": 0.97}, {"nucleus": "¹¹⁵In", "count": 1, "place_Å": "-2.09 -2.52 0.49", "from_the_nearest_atom_with_the_most_spin_Å": 3.22, "neighbours": "6 O at 2.10 to 2.31 Å", "spin_on_each_atom": {"HSE06": 0.001, "DD-PBE0": 0.001, "r²SCAN": 0.001, "PBEsol": 0.002}, "spin_in_its_sphere_in_HSE06": {"s": -0.001, "d": 0.002}, "isotropic_a_MHz": {"HSE06": -28.9, "DD-PBE0": -28.5, "r²SCAN": -34.3, "PBEsol": -24.5}, "axial_b_MHz": {"HSE06": 2.15, "DD-PBE0": 2.19, "r²SCAN": 1.96, "PBEsol": 2.4}, "principal_values_in_HSE06_MHz": [-31.4, -30.7, -24.6], "axis_of_b_in_HSE06": "0.21 0.75 -0.62", "quadrupole_coupling_eQVzz/h_MHz": {"HSE06": 203, "DD-PBE0": 203, "r²SCAN": 190, "PBEsol": 192}, "η_in_HSE06": 0.29}, {"nucleus": "¹¹⁵In", "count": 1, "place_Å": "0.12 -2.44 -2.14", "from_the_nearest_atom_with_the_most_spin_Å": 3.09, "neighbours": "6 O at 2.07 to 2.49 Å", "spin_on_each_atom": {"HSE06": 0.002, "DD-PBE0": 0.002, "r²SCAN": 0.002, "PBEsol": 0.004}, "spin_in_its_sphere_in_HSE06": {"s": -0.001, "p": -0.001, "d": 0.003}, "isotropic_a_MHz": {"HSE06": -26.8, "DD-PBE0": -26.2, "r²SCAN": -26.2, "PBEsol": -7.3}, "axial_b_MHz": {"HSE06": 2.72, "DD-PBE0": 2.76, "r²SCAN": 2.52, "PBEsol": 2.84}, "principal_values_in_HSE06_MHz": [-29.7, -29.3, -21.3], "axis_of_b_in_HSE06": "-0.49 0.63 0.60", "quadrupole_coupling_eQVzz/h_MHz": {"HSE06": -91.3, "DD-PBE0": -91.2, "r²SCAN": -86.4, "PBEsol": -88.1}, "η_in_HSE06": 0.99}, {"nucleus": "¹¹⁵In", "count": 1, "place_Å": "0.12 2.69 2.96", "from_the_nearest_atom_with_the_most_spin_Å": 4.47, "neighbours": "6 O at 2.11 to 2.21 Å", "spin_on_each_atom": {"HSE06": 0.001, "DD-PBE0": 0.001, "r²SCAN": 0.001, "PBEsol": 0.002}, "spin_in_its_sphere_in_HSE06": {"s": -0.001, "d": 0.001}, "isotropic_a_MHz": {"HSE06": -19.6, "DD-PBE0": -18.8, "r²SCAN": -30.0, "PBEsol": -22.1}, "axial_b_MHz": {"HSE06": 1.53, "DD-PBE0": 1.58, "r²SCAN": 1.83, "PBEsol": 2.07}, "principal_values_in_HSE06_MHz": [-21.3, -21.0, -16.5], "axis_of_b_in_HSE06": "0.07 0.73 0.68", "quadrupole_coupling_eQVzz/h_MHz": {"HSE06": 134, "DD-PBE0": 134, "r²SCAN": 131, "PBEsol": 133}, "η_in_HSE06": 0.75}, {"nucleus": "¹¹⁵In", "count": 1, "place_Å": "-2.25 0.27 -2.70", "from_the_nearest_atom_with_the_most_spin_Å": 2.6, "neighbours": "6 O at 2.11 to 2.21 Å", "spin_on_each_atom": {"HSE06": -0.002, "DD-PBE0": -0.002, "r²SCAN": -0.002, "PBEsol": -0.002}, "spin_in_its_sphere_in_HSE06": {"s": -0.001, "p": -0.002}, "isotropic_a_MHz": {"HSE06": -18.8, "DD-PBE0": -18.3, "r²SCAN": -22.1, "PBEsol": -21.9}, "axial_b_MHz": {"HSE06": -0.6, "DD-PBE0": -0.58, "r²SCAN": -0.71, "PBEsol": -0.47}, "principal_values_in_HSE06_MHz": [-20.0, -18.5, -17.9], "axis_of_b_in_HSE06": "-0.21 0.74 -0.64", "quadrupole_coupling_eQVzz/h_MHz": {"HSE06": -116, "DD-PBE0": -116, "r²SCAN": -111, "PBEsol": -114}, "η_in_HSE06": 0.82}], "agreement_between_methods": {"about": "Each is against HSE06. The overlap is 1 − Σ|s − s′|/Σ(|s| + |s′|) over all atoms, and is 1 where their spins are the same. The counts and the mean are over the shells above that have a principal value of 5 MHz or more in HSE06, and the mean is of the changes' sizes, in the principal value whose axis lies nearest to that of HSE06's largest. DD-PBE0 has nearly HSE06's share of exact exchange in this host, so their agreement is little test.", "DD-PBE0": {"overlap_of_the_atoms'_spins": 1.0, "shells_with_the_same_sign_of_a": "8 of 8", "same_strongest_shell": true, "mean_change_in_the_largest_principal_value_percent": 2}, "r²SCAN": {"overlap_of_the_atoms'_spins": 0.92, "shells_with_the_same_sign_of_a": "8 of 8", "same_strongest_shell": true, "mean_change_in_the_largest_principal_value_percent": 18}, "PBEsol": {"overlap_of_the_atoms'_spins": 0.86, "shells_with_the_same_sign_of_a": "8 of 8", "same_strongest_shell": true, "mean_change_in_the_largest_principal_value_percent": 23}}, "host_crystal": {"space_group": "Ia-3", "primitive_cell_Å": ["5.0785 5.0785 5.0785", "5.0785 -5.0785 -5.0785", "-5.0785 5.0785 -5.0785"], "supercell_matrix": [[-1, 1, 0], [-1, -1, -2], [-1, -2, -1]], "nearest_image_Å": 14.4}, "run_times": ["a rough start in PBEsol or PBEsol+U, an HSE06 relaxation, and the couplings in HSE06 and then in the three other methods, in VASP (161 atoms): 7,009 s on 32 vCPUs (AMD EPYC)."]}